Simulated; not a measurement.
{"formula": "Co2Ge", "space_group": "Pnma", "property": "lattice thermal conductivity", "of": {"temperature_K": 600}, "method": {"name": "the phonons' Boltzmann equation with three-phonon, four-phonon and isotope scattering but none by electrons or spins, and wave-like tunnelling between branches, on forces from r²SCAN", "program": "The DFT code, phono3py 4.13 and FourPhonon 1.3, with our own scripts for the force constants", "known_error": "In our test on six metals, against the lattice's part in published calculations that have the electrons' scattering, three came within 15% and three were about 2 to 4 times too high, and four carbides and nitrides that we checked for their high values were 4 to 9 times too high."}, "notes": ["The conductivity is a mean over directions, for the perfect lattice as it is at 0 K, whether or not that survives to this temperature.", "The force constants were fitted to the forces in 116 randomly displaced supercells, without the long-range forces of Born charges, which need a gap.", "The forces are those of the ferromagnetic state that was calculated, at 0 K. Heat that the spins carry is left out, and so is their scattering of phonons. That scattering would lower the lattice's part, above all where the spins are disordered.", "In r²SCAN the crystal has no gap, or one of under 0.1 eV. Heat that electrons carry, which is most of a good metal's, is left out, and so is their scattering of phonons. In our test, InAs, InSb and black phosphorus, whose calculated gaps are under 0.1 eV, came within 13% of their measured conductivities. Cu, TiC and θ-TaN came within 15% of the lattice's part in published calculations that have that scattering, but W was 4 times as high. Al was about 2 to 3.5 times as high as published even without it. TiN, HfN, TaC and NbC, which were checked for their high values, were 4 to 9 times as high as published lattice parts.", "The strongest bonds set the cubic forces' share, which says little of a loosely held atom.", "The carriers' medians are weighted by the heat that each mode carries, and that of the free path needn't be the product of the other two. These medians follow whichever modes still carry the heat, so more scattering can raise them.", "Branches are counted from the lowest at each wavevector.", "The phonons' mesh has 693 wavevectors, and a listed mode's share of the heat is that of all its equivalent wavevectors together. The modes nearest Γ also stand for the longer waves that the mesh misses, so their shares, and those of the lowest frequencies, depend on the mesh.", "Tunnelling between branches is in the conductivity, and is left out of the shares of the heat and of the medians.", "The grains' walls are taken to scatter every phonon. The values by axis within one grain have the bulk crystal's tunnelling.", "An element's sites are numbered in the order in which the structure lists them.", "The heat capacity and the diffusivity too are the vibrations' alone.", "The supercells' electrons are smeared by 0.2 eV, which weakens any anomaly that comes from the Fermi surface.", "Wavevectors q are in the reciprocal axes of the conventional cell.", "The remaining notes are on the crystal's structure and ground state.", "r²SCAN puts the magnetic metals Cr, Fe and Co too low in energy beside many of their compounds, so one that has been made can seem unstable, most of all where that element is among its competing phases.", "r²SCAN can give a metal moments that are too large, or that the real one lacks, and can choose the wrong order."], "caution": "Some of these results are doubtful; see the notes after them.", "structure": {"cell": {"a": 4.988, "b": 3.819, "c": 7.144}, "sites": [["Co", "4c", 0.0365, 0.25, 0.2236], ["Co", "4c", 0.1743, 0.25, 0.5624], ["Ge", "4c", 0.2033, 0.25, 0.8954]], "relaxed_in": "r²SCAN", "starting_structure": "a calculated one from the Materials Project"}, "values": {"conductivity_W_per_m_K": 2.3, "conductivity_by_axis_W_per_m_K": {"a": 1.7, "b": 2.9, "c": 2.3}, "isotopically_pure_conductivity_W_per_m_K": 2.3, "conductivity_in_100_nm_grains_W_per_m_K": 2.1, "conductivity_by_axis_within_one_100_nm_grain_W_per_m_K": {"a": 1.6, "b": 2.5, "c": 2.1}, "frequency_below_which_heat_is_carried_in_100_nm_grains_cm-1": {"50%": 96, "90%": 221}, "percent_of_heat_by_the_lowest_three_branches_in_100_nm_grains": 48, "lattice_thermal_diffusivity_mm2_per_s": 0.64, "isochoric_heat_capacity_MJ_per_m3_K": 3.58, "heat_carriers": {"median_free_path_nm": 4.2, "median_speed_km_per_s": 2.4, "median_lifetime_ps": 1.6, "percent_of_heat_capacity_that_carries_half_the_heat": 1.6}, "frequency_below_which_heat_is_carried_cm-1": {"50%": 85, "90%": 216}, "percent_of_heat_by_frequency_cm-1": {"0 to 25": 6, "25 to 50": 22, "50 to 75": 19, "75 to 100": 10, "100 to 125": 7, "125 to 150": 7, "150 to 175": 6, "175 to 200": 8, "200 to 225": 7, "225 to 250": 5, "over 250": 3}, "percent_of_heat_by_branch": {"1": 16, "2": 17, "3": 20, "4": 6, "5": 3, "6": 2, "7 to 36": 36}, "modes_that_carry_the_most_heat": [{"branch": 3, "at": "q = (0, 1/11, 0)", "equivalent_wavevectors": 2, "frequency_cm-1": 46, "speed_km_per_s": 5.7, "lifetime_ps": 11, "percent_of_heat": 3.7}, {"branch": 3, "at": "q = (0, 1/11, 1/7)", "equivalent_wavevectors": 4, "frequency_cm-1": 62, "speed_km_per_s": 5.8, "lifetime_ps": 5.6, "percent_of_heat": 2.9}, {"branch": 3, "at": "q = (1/9, 1/11, 1/7)", "equivalent_wavevectors": 8, "frequency_cm-1": 71, "speed_km_per_s": 5.2, "lifetime_ps": 3.2, "percent_of_heat": 2.4}, {"branch": 3, "at": "q = (1/9, 1/11, 0)", "equivalent_wavevectors": 4, "frequency_cm-1": 60, "speed_km_per_s": 5.4, "lifetime_ps": 5.0, "percent_of_heat": 2.3}, {"branch": 3, "at": "q = (0, 0, 1/7)", "equivalent_wavevectors": 2, "frequency_cm-1": 39, "speed_km_per_s": 5.7, "lifetime_ps": 8.0, "percent_of_heat": 2.0}, {"branch": 3, "at": "q = (1/9, 0, 1/7)", "equivalent_wavevectors": 4, "frequency_cm-1": 53, "speed_km_per_s": 5.0, "lifetime_ps": 4.4, "percent_of_heat": 1.7}, {"branch": 3, "at": "q = (1/9, 0, 0)", "equivalent_wavevectors": 2, "frequency_cm-1": 40, "speed_km_per_s": 5.1, "lifetime_ps": 6.9, "percent_of_heat": 1.7}, {"branch": 2, "at": "q = (0, 0, 1/7)", "equivalent_wavevectors": 2, "frequency_cm-1": 22, "speed_km_per_s": 3.2, "lifetime_ps": 19, "percent_of_heat": 1.5}], "heat_capacity_weighted_anharmonic_linewidth_percent_of_frequency": 4.4, "cubic_forces_at_classical_thermal_displacements_percent_of_harmonic": 27, "four_phonon_percent_of_heat_carrying_phonons_scattering": 13, "tunnelling_percent_of_conductivity": 21}, "ground_state": {"method": "r²SCAN", "program": "dft", "energy_above_hull_meV_per_atom": 81, "magnetic_order": "ferromagnetic"}, "notes_on_the_results": {"notes": ["The conductivity would be 13% higher without four-phonon scattering, and unchanged in the relaxation-time approximation.", "Our own correction for the longest sound waves, which phono3py's mesh samples poorly, gives 10% of the conductivity.", "Tunnelling isn't calculated again for the mean values without four-phonon scattering, with one isotope of each element and in grains, but is held at 0.49 W/(m K).", "By the fitted force constants, the lowest optical mode at Γ is 87 cm⁻¹, moving the atoms mostly along a, with 50% of its kinetic energy on Co (48% on Co2) and 50% on Ge; and the lowest mode of the waves that double the cell, at q = (0, 0, 1/2), is 55 cm⁻¹, moving the atoms mostly along a, with 60% of its kinetic energy on Co (33% on Co2 and 26% on Co1) and 40% on Ge.", "At 600 K its phonons are strongly damped. Heat then also shifts their frequencies, which is left out, and can change the value by a third or more.", "A separate calculation of its harmonic spectrum, by frozen waves, found no imaginary mode at its own wavevectors."]}, "run_times": {"this_property": ["Drawing of randomly displaced supercells: 2 s on 4 vCPUs (AMD EPYC).", "r²SCAN single point, 122 runs (spin-polarised): from 38 s (36 atoms, 36 k-points) to 8.1 min (60 atoms, 42 k-points) on 16 vCPUs (AMD EPYC), summing to 5.0 h.", "phono3py and FourPhonon, phonon Boltzmann transport with three-phonon scattering and randomly sampled four-phonon processes, after a fit of force constants to given forces (12 atoms, 693 three-phonon q-points): 3.5 min on 16 vCPUs (AMD EPYC).", "Together these used 80 vCPU-hours."]}}